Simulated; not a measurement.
{"formula": "SrEuO(BO3)", "space_group": "Pnma", "property": "electric field gradients and quadrupole couplings", "method": {"name": "r²SCAN", "program": "dft", "known_error": "In our tests on 74 crystals, none a known magnet or with a U, 83 quadrupole couplings lay typically 10% from the measured ones, but small ones can be far off, and in four salts with nearly degenerate d orbitals Fe's Mössbauer splittings were mostly 1.6 to 3 times too large."}, "notes": ["The gradients are for atoms at rest. Vzz is the tensor's principal value of largest size. A coupling is the size of eQVzz/h, for the isotope's tabulated quadrupole moment Q (Stone, IAEA, INDC(NDS)-0833, 2021). A site's number counts its element's sites in the structure's order.", "Spin–orbit coupling is left out, which can move the gradients at and beside Eu. In our tests it moved some heavy elements' by next to nothing, and Bi's in Bi₂Se₃ by over half.", "The gradients are those of the magnetic state, whose order, uneven filling of the orbitals or slight distortion can give a site a gradient or an asymmetry that the structure's symmetry forbids. Where it makes a site's atoms differ, the largest is given. An NQR line leaves out the hyperfine field of that order, which would split it.", "The remaining notes are on the crystal's structure and ground state.", "r²SCAN puts Eu's filled 4f levels too high, which narrows the gap of a compound of divalent Eu or closes it, and its volume can be 5% too small. It also binds trivalent Eu too weakly, by about 0.6 eV for each Eu atom beyond its usual error, in our test against measurement.", "Beside the open 4f shell of trivalent Ce, Eu or Yb, the gap in r²SCAN usually opens at the 4f levels, and was 4 to 8 times too narrow in our tests on five oxides.", "r²SCAN can choose the wrong magnetic order, or give one to a crystal that really has none."], "caution": "Some of these results are doubtful; see the notes after them.", "structure": {"cell": {"a": 10.982, "b": 3.727, "c": 9.74}, "sites": [["Sr", "4c", 0.0812, 0.25, 0.1618], ["Eu", "4c", 0.1154, 0.25, 0.5803], ["B", "4c", 0.2028, 0.25, 0.8663], ["O", "4c", 0.0764, 0.25, 0.8563], ["O", "4c", 0.2565, 0.25, 0.9945], ["O", "4c", 0.273, 0.25, 0.748], ["O", "4c", 0.5001, 0.25, 0.1112]], "relaxed_in": "r²SCAN", "starting_structure": "a guess, made by putting other elements into another crystal's structure, and relaxing or resizing it with learned potentials"}, "values": {"sites": {"Sr": {"Vzz_1e21_V_per_m2": -9.15, "asymmetry": 0.08, "isotope": "87Sr", "quadrupole_coupling_size_MHz": 67.4, "highest_NQR_line_MHz": 11.2}, "Eu": {"Vzz_1e21_V_per_m2": null}, "B": {"Vzz_1e21_V_per_m2": 2.68, "asymmetry": 0.01, "Vzz_axis": "along b", "isotope": "11B", "quadrupole_coupling_size_MHz": 2.63, "highest_NQR_line_MHz": 1.32}, "O1": {"Vzz_1e21_V_per_m2": 4.71, "asymmetry": 0.66, "isotope": "17O", "quadrupole_coupling_size_MHz": 2.92, "highest_NQR_line_MHz": 0.816}, "O2": {"Vzz_1e21_V_per_m2": -6.87, "asymmetry": 0.49, "isotope": "17O", "quadrupole_coupling_size_MHz": 4.25, "highest_NQR_line_MHz": 1.22}, "O3": {"Vzz_1e21_V_per_m2": -5.5, "asymmetry": 0.87, "isotope": "17O", "quadrupole_coupling_size_MHz": 3.4, "highest_NQR_line_MHz": 0.92}, "O4": {"Vzz_1e21_V_per_m2": -0.52, "asymmetry": 0.68, "isotope": "17O", "quadrupole_coupling_size_MHz": 0.323, "highest_NQR_line_MHz": 0.09}}}, "ground_state": {"method": "r²SCAN", "program": "dft", "energy_above_hull_meV_per_atom": 0, "magnetic_order": "ferromagnetic", "kind_of_order_is_decided_in_this_method": false}, "notes_on_the_results": {"notes": ["In 10²¹ V/m², Vzz comes out as +17.9 (asymmetry 0.04) at Eu. That isn't given as a value, since the f shell isn't half full, and this calculation can't be relied on for which of its orbitals are filled.", "By Löwdin's projections, B's p orbital along the axis of Vzz holds 0.54 electrons, and the two across it 0.64 each on average. These counts move charge from anions to cations, so they compare only between sites with like neighbours, and to about 0.03 electron. In our tests an imbalance of under 0.2 electron followed the gradient poorly.", "Where the asymmetry is near 1, Vzz's sign and axis say little.", "The remaining notes are on the crystal's structure and ground state.", "Its Eu has a moment of about 6 μB, which marks it as trivalent, or nearly so. The real trivalent ion has no moment in its ground state, since its orbital moment, which is left out here, cancels its spin. r²SCAN also puts its one empty majority-spin 4f level at or just above the Fermi level, which closes any real gap or makes it far too narrow.", "The magnetic order is undecided, since the lowest states are too close to rank with confidence."]}, "run_times": {"this_property": ["r²SCAN single point with electric field gradients (28 atoms, 96 k-points, spin-polarised): 2.4 min on 16 vCPUs (Intel Xeon).", "r²SCAN single point (28 atoms, 96 k-points, spin-polarised): 1.9 min on 16 vCPUs (Intel Xeon).", "Together these used 70 vCPU-minutes."]}}